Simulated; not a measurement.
{"formula": "Zr2IrZn16", "space_group": "R3m", "property": "plasma frequency and Fermi velocity", "method": {"name": "r²SCAN", "program": "The DFT code and BoltzTraP2 26.3.1", "known_error": "In our tests on 28 metals, its plasma frequencies missed the measured ones by 13% in the median and were mostly too high, most of all in the magnets Fe and FeSn, at 1.7 and 2.6 times the measured."}, "notes": ["BoltzTraP2 interpolated the bands from 663 irreducible k-points. The sums over the Fermi surface are at 300 K, without spin–orbit coupling. The plasma frequency is Drude's, unscreened. All electrons are taken to have one mean free path λ, which isn't calculated. Correlations that make electrons heavier are left out."], "structure": {"cell": {"a": 8.7, "c": 12.775}, "sites": [["Zr", "3a", 0, 0, 0], ["Zr", "3a", 0, 0, 0.338], ["Ir", "3a", 0, 0, 0.5586], ["Zn", "3a", 0, 0, 0.7653], ["Zn", "9b", 0.1638, 0.8362, 0.1446], ["Zn", "9b", 0.1665, 0.8335, 0.496], ["Zn", "9b", 0.1749, 0.8251, 0.8468], ["Zn", "18c", 0.0409, 0.3732, 0.3276]], "relaxed_in": "r²SCAN", "starting_structure": "a calculated one from the Alexandria database"}, "values": {"plasma_frequency_eV": 2.98, "rms_fermi_velocity_1e5_m_per_s": 4.57, "resistivity_times_mean_free_path_1e-16_ohm_m2": 27.5, "lowest_plasma_frequency_eV": 2.48, "highest_plasma_frequency_eV": 3.21, "resistivity_times_mean_free_path_along_best_axis_1e-16_ohm_m2": 24.0, "resistivity_times_mean_free_path_along_worst_axis_1e-16_ohm_m2": 39.0}, "ground_state": {"method": "r²SCAN", "program": "dft", "energy_above_hull_meV_per_atom": 36, "magnetic_order": "none"}, "notes_on_the_results": {"notes": ["The plasma frequency is 3.21 eV in the ab plane and 2.48 along c, with a root mean square of 2.98. On their own k-mesh, these sums have 0.24 states per eV and atom at the Fermi level.", "The resistivity times λ is 24.0 × 10⁻¹⁶ Ω m² in the ab plane and 39.0 along c, with a harmonic mean of 27.5."]}, "run_times": {"this_property": ["r²SCAN single point with band energies, 7 runs (19 atoms, 175 k-points): from 11 s (bands at 44 k-points) to 1.9 min (bands at 663 k-points) on 16 vCPUs, summing to 7.8 min.", "BoltzTraP2, band interpolation and Boltzmann transport, 4 runs (19 atoms, 5 bands): from 3 s (44 irreducible k-points) to 7 s (663 irreducible k-points) on 4 vCPUs (AMD EPYC), summing to 17 s.", "Together these used 2.1 vCPU-hours."]}}